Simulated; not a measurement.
{"formula": "Mn22GaC6", "space_group": "P-1", "property": "altermagnetism and spin splitting", "method": {"name": "r²SCAN", "program": "dft", "known_error": "Its classing of a given order agreed with a second analysis for all 137 antiferromagnets in our tests, so it is as sure as the calculated order and structure."}, "notes": ["The remaining notes are on the crystal's structure and ground state.", "A non-collinear magnetic order, of which none was calculated, may be lower.", "r²SCAN can give a metal moments that are too large, or that the real one lacks, and can choose the wrong order.", "r²SCAN's large moments on Mn made several metals' volumes over 5% too large in our tests."], "values": {"is_altermagnet": false, "largest_spin_moment_within_a_sphere_μB": 3.55}, "structure": {"cell": {"a": 7.539, "b": 7.565, "c": 7.57, "alpha": 61.08, "beta": 60.84, "gamma": 60.27}, "sites": [["Mn", "2i", 0.0087, 0.3397, 0.9961], ["Mn", "2i", 0.0092, 0.3423, 0.6581], ["Mn", "2i", 0.0131, 0.9849, 0.3385], ["Mn", "2i", 0.1499, 0.6184, 0.6188], ["Mn", "2i", 0.2481, 0.2466, 0.2479], ["Mn", "2i", 0.3334, 0.6595, 0.9988], ["Mn", "2i", 0.3354, 0.9978, 0.6564], ["Mn", "2i", 0.3516, 0.9961, 0.9878], ["Mn", "2i", 0.3777, 0.3871, 0.3785], ["Mn", "2i", 0.3866, 0.3843, 0.8473], ["Mn", "2i", 0.3866, 0.8455, 0.3878], ["Ga", "1a", 0, 0, 0], ["C", "2i", 0.2846, 0.7131, 0.2901], ["C", "2i", 0.2861, 0.716, 0.7175], ["C", "2i", 0.2868, 0.2892, 0.7134]], "relaxed_in": "r²SCAN", "starting_structure": "a calculated one from the Alexandria database"}, "ground_state": {"method": "r²SCAN", "program": "dft", "energy_above_hull_meV_per_atom": 87, "magnetic_order": "antiferromagnetic"}, "notes_on_the_results": {"notes": ["In the calculated order, spins are opposed in all of the Mn8–Mn8 pairs at 2.36 Å and in all of the Mn1–Mn1 pairs at 2.39 Å. An element's sites are numbered as they come in the structure. The real crystal's pattern can be another.", "It isn't an altermagnet, since an inversion takes one spin's atoms to the other's, which makes the two spins' bands the same at every k-point. None of the orders that were searched is one.", "The remaining notes are on the crystal's structure and ground state.", "The crystal's relaxation began in space group Fm-3m with 29 atoms in the primitive cell, and didn't keep that symmetry."]}}